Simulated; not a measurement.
{"formula": "Nb2Ge", "space_group": "I4/mmm", "property": "Bader charges", "method": {"name": "r²SCAN, with Bader's analysis of the density", "program": "our DFT code", "known_error": "In our tests on over 100 crystals, our DFT code's and VASP's mean charges of an element differed by 0.01 e in the median, and by about 0.3 e at most, in perchlorates, where our DFT code's match a calculation with all the electrons."}, "notes": ["Sites are numbered by element in the order of the structure's list, and are given only where an element's atoms differ by 0.05 e or more.", "A Bader charge is not an oxidation state: in a salt it's usually smaller, and in an alloy it also counts how the atoms share the space.", "Our own script averages the atoms' charges, and gives any maximum of the density on a bond between two like atoms of a non-metal or metalloid to those atoms.", "Electrons between the atoms, as in an electride, count as an atom's unless the density has a maximum there."], "caution": "The crystal's structure or ground state is in some doubt; see the notes after the results.", "structure": {"cell": {"a": 3.787, "c": 14.421}, "sites": [["Nb", "4c", 0, 0.5, 0], ["Nb", "4e", 0, 0, 0.1765], ["Ge", "4e", 0, 0, 0.36]], "relaxed_in": "r²SCAN", "starting_structure": "a calculated one from the Alexandria database"}, "values": {"mean_charges_e": {"Nb": 0.69, "Ge": -1.39}, "charges_of_unlike_sites_e": {"Nb1": 0.47, "Nb2": 0.91}, "mean_basin_volumes_Å3": {"Nb": 15.8, "Ge": 20.0}}, "ground_state": {"method": "r²SCAN", "program": "our DFT code", "energy_above_hull_meV_per_atom": 83, "magnetic_order": "none"}, "notes_on_the_results": {"notes": ["The remaining notes are on the crystal's structure and ground state.", "The crystal lies 83 meV per atom above another structure of this formula, one from Alexandria in space group Pnma."]}, "run_times": {"this_property": ["Our DFT code, r²SCAN single point with Bader charges (6 atoms, 972 k-points): 16 s on 4 vCPUs (AMD EPYC)."]}}